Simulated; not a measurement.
{"material": "amorphous Si₀.₅Ti₀.₅O₁.₂₂N₀.₅₂ on 4H-SiC", "family": "amorphous insulators on GaN and silicon carbide", "design": {"channel": "4H-SiC", "host": "Si", "guest": "Ti", "share": 0.5, "nitrogen": 0.3}, "what": "one cell of amorphous Si₀.₅Ti₀.₅O₁.₂₂N₀.₅₂", "formula": "Ti21N22O51Si21", "method": "Quenched from the melt with the learned potential PET-MAD, which also gave the vibrations, and relaxed with its cell in r²SCAN (our DFT code). The gap with vibrations is from one snapshot, so its difference from the gap at rest is noisy. A gap is at Γ. It passes over one filled level for every 20 anions, and up to as many empty ones that are spread over fewer than ten atoms. The optical permittivity is from r²SCAN in VASP.", "check_against_measurements": {"summary": "Barriers for holes were compared with 18 photoemission values from three groups, mostly of simple oxides on GaN. A change of insulator within one group's values was 0.63 eV off, against 1.03 eV for predicting no change, but among the metal oxides alone it was hardly better than predicting no change. Barriers for electrons failed the same check (1.6 eV off, no better than no change), and oxynitrides, the interface's own dipole and the other properties are unchecked.", "properties": {"barrier for holes": {"bar": "missed, with an error in a change of 0.63 eV, where 0.5 was allowed and predicting no change gives 1.03", "least_change_taken_as_resolved": "0.65 eV"}}, "failed": {"barrier for electrons": "an error in a change of 1.63 eV, against a bar of 0.50 and 1.60 for predicting no change"}}, "known_limit": "Against 12 measured cases on GaN and SiC, ten of this method's conduction edges were within about 0.8 eV, as often high as low. MgO's was about 3 eV too low, and that of an oxide of Al and Ti 1.5 eV too high. So a change in the barrier for electrons between insulators was no better than predicting none.", "caveats": ["By our own rule, a cell is partly crystallised if its cations' strongest Bragg peak is over half a perfect crystal's. Glassy ones have 0.15 to 0.4 of it, and some lie between.", "The hybrid's gaps of these glasses can miss those of real films by about 2 eV either way. Silica's is 9.9 eV against a measured 8.9 (Afanas'ev and Stesmans, 2000), and MgO's barriers on GaN are 2.3 eV for holes and 0.1 for electrons, against a measured 1.2 and 2.8 (Supardan and colleagues, 2019)."], "quench_ps": 14.7, "partly_crystallised": false, "density_g_cm3": 2.541, "optical_permittivity_zz": 3.417, "gap_ev": {"r2scan": 2.838, "hse06": 3.88, "dielectric_dependent_pbe0": 4.941, "dielectric_dependent_pbe0_with_vibrations": 5.043}, "cations": {"Si": {"anions_around": 4.0, "median_bond_angstrom": 1.661}, "Ti": {"anions_around": 4.619, "median_bond_angstrom": 1.888}}, "largest_force_left_ev_angstrom": 0.052, "structure_from_learned_potential": {"lattice_angstrom": [[12.159, 0.0, 0.0], [0.0, 12.159, 0.0], [0.0, 0.0, 12.159]], "sites_fractional": [["N", 0.0152, 0.8973, 0.8035], ["Si", 0.608, 0.7275, 0.6626], ["N", 0.4675, 0.3613, 0.9127], ["N", 0.0169, 0.238, 0.5827], ["Si", 0.0045, 0.419, 0.8044], ["O", 0.8002, 0.8914, 0.7959], ["Ti", 0.4165, 0.3123, 0.0745], ["Ti", 0.8236, 0.7038, 0.2975], ["Ti", 0.2409, 0.6844, 0.024], ["O", 0.3586, 0.9783, 0.4269], ["O", 0.2469, 0.1893, 0.8744], ["Si", 0.8358, 0.69, 0.0286], ["O", 0.3525, 0.2626, 0.4508], ["Ti", 0.7455, 0.239, 0.8572], ["O", 0.1448, 0.2169, 0.2087], ["O", 0.1087, 0.0587, 0.6514], ["Si", 0.0696, 0.5731, 0.4333], ["Ti", 0.1472, 0.9429, 0.7396], ["N", 0.4406, 0.2936, 0.6895], ["Ti", 0.309, 0.9048, 0.1738], ["N", 0.1274, 0.8763, 0.4599], ["N", 0.1601, 0.6862, 0.8919], ["O", 0.5654, 0.9252, 0.4012], ["O", 0.0569, 0.4465, 0.4709], ["O", 0.9209, 0.7987, 0.3537], ["Ti", 0.1429, 0.0847, 0.1377], ["O", 0.6413, 0.9485, 0.9406], ["N", 0.2588, 0.3376, 0.0483], ["Ti", 0.4962, 0.4952, 0.9701], ["N", 0.1792, 0.9717, 0.2348], ["O", 0.0022, 0.4351, 0.6713], ["Ti", 0.7735, 0.423, 0.7038], ["N", 0.287, 0.6997, 0.515], ["O", 0.8092, 0.7296, 0.1499], ["O", 0.8523, 0.557, 0.03], ["O", 0.1881, 0.5805, 0.3552], ["O", 0.1527, 0.6396, 0.1419], ["Si", 0.4407, 0.2498, 0.3508], ["Ti", 0.2109, 0.9818, 0.3935], ["N", 0.1331, 0.4567, 0.8532], ["O", 0.5111, 0.3659, 0.366], ["Si", 0.4911, 0.4881, 0.4178], ["Ti", 0.0244, 0.7501, 0.8521], ["N", 0.2881, 0.0679, 0.0645], ["Si", 0.1511, 0.328, 0.1366], ["Si", 0.1153, 0.5607, 0.2381], ["Ti", 0.9453, 0.2197, 0.9747], ["O", 0.4163, 0.0421, 0.874], ["O", 0.7957, 0.5578, 0.34], ["O", 0.6441, 0.3747, 0.7631], ["N", 0.0626, 0.6695, 0.5329], ["Si", 0.5253, 0.3026, 0.7966], ["O", 0.6748, 0.615, 0.7026], ["O", 0.0215, 0.1046, 0.0456], ["Ti", 0.7498, 0.546, 0.4771], ["Si", 0.2945, 0.0719, 0.92], ["O", 0.9628, 0.6757, 0.7375], ["O", 0.6022, 0.5359, 0.4747], ["O", 0.055, 0.3215, 0.0395], ["O", 0.3257, 0.7927, 0.2701], ["Si", 0.4076, 0.1115, 0.1466], ["Si", 0.0694, 0.1164, 0.5323], ["O", 0.6139, 0.7952, 0.7817], ["Si", 0.0736, 0.3672, 0.5796], ["Ti", 0.5474, 0.0767, 0.9339], ["N", 0.4336, 0.9954, 0.2207], ["N", 0.0167, 0.2757, 0.8379], ["N", 0.4329, 0.5837, 0.3393], ["O", 0.3129, 0.5627, 0.9553], ["O", 0.9729, 0.0519, 0.4663], ["O", 0.3038, 0.813, 0.0476], ["Ti", 0.9452, 0.188, 0.7151], ["O", 0.6509, 0.8019, 0.5639], ["Ti", 0.3646, 0.6119, 0.6107], ["Si", 0.799, 0.4569, 0.9543], ["N", 0.8705, 0.4674, 0.8289], ["O", 0.8425, 0.6418, 0.5506], ["O", 0.183, 0.8146, 0.6691], ["O", 0.8521, 0.137, 0.8802], ["O", 0.1724, 0.1179, 0.4505], ["Si", 0.47, 0.0084, 0.359], ["N", 0.4965, 0.1604, 0.0496], ["Si", 0.9046, 0.923, 0.7195], ["Si", 0.6723, 0.8598, 0.4433], ["O", 0.2853, 0.5748, 0.7322], ["Si", 0.9446, 0.7048, 0.6067], ["N", 0.3926, 0.2343, 0.2186], ["Si", 0.2229, 0.5648, 0.8494], ["O", 0.2204, 0.9766, 0.8634], ["O", 0.5099, 0.1361, 0.3777], ["N", 0.6017, 0.1874, 0.8411], ["O", 0.8928, 0.051, 0.6848], ["Ti", 0.644, 0.627, 0.8584], ["O", 0.2011, 0.3596, 0.6129], ["O", 0.1232, 0.4331, 0.2116], ["Ti", 0.1728, 0.3134, 0.9195], ["O", 0.4063, 0.478, 0.5322], ["O", 0.7331, 0.7397, 0.9425], ["O", 0.8191, 0.2737, 0.7164], ["N", 0.6652, 0.5047, 0.9436], ["Ti", 0.3494, 0.3324, 0.5834], ["O", 0.6997, 0.7586, 0.3594], ["N", 0.8115, 0.318, 0.9821], ["Si", 0.6975, 0.8567, 0.8682], ["O", 0.7786, 0.938, 0.4508], ["O", 0.9424, 0.7468, 0.977], ["Si", 0.1672, 0.7723, 0.5413], ["O", 0.4707, 0.4471, 0.1096], ["O", 0.0041, 0.5889, 0.3114], ["N", 0.9222, 0.8441, 0.6039], ["Ti", 0.3245, 0.6732, 0.3617], ["O", 0.4821, 0.6936, 0.6436], ["O", 0.7861, 0.4251, 0.5574], ["Ti", 0.9286, 0.9095, 0.4598], ["O", 0.5052, 0.6298, 0.8872]]}, "structure_after_r2scan": {"lattice_angstrom": [[12.163, 0.435, -0.246], [0.435, 11.988, -0.031], [-0.246, -0.031, 12.207]], "sites_fractional": [["N", 0.015, 0.9029, 0.8054], ["Si", 0.6035, 0.7272, 0.669], ["N", 0.4692, 0.3647, 0.9161], ["N", 0.0089, 0.2421, 0.5779], ["Si", 0.001, 0.4283, 0.797], ["O", 0.8027, 0.8856, 0.7893], ["Ti", 0.4199, 0.3146, 0.08], ["Ti", 0.839, 0.6928, 0.2991], ["Ti", 0.2443, 0.6818, 0.0278], ["O", 0.357, 0.9779, 0.4228], ["O", 0.2483, 0.1872, 0.8715], ["Si", 0.8422, 0.6889, 0.0332], ["O", 0.3529, 0.2627, 0.4472], ["Ti", 0.7466, 0.2415, 0.8488], ["O", 0.1536, 0.2215, 0.2059], ["O", 0.0994, 0.054, 0.6477], ["Si", 0.0664, 0.5717, 0.4319], ["Ti", 0.1452, 0.9399, 0.7413], ["N", 0.4323, 0.2931, 0.6936], ["Ti", 0.3167, 0.9006, 0.1757], ["N", 0.1272, 0.8732, 0.4511], ["N", 0.1609, 0.6927, 0.8944], ["O", 0.5608, 0.9023, 0.4004], ["O", 0.0431, 0.4463, 0.4629], ["O", 0.9167, 0.8028, 0.3513], ["Ti", 0.1493, 0.0887, 0.1323], ["O", 0.6562, 0.9534, 0.942], ["N", 0.2613, 0.3403, 0.0476], ["Ti", 0.4945, 0.4979, 0.975], ["N", 0.1824, 0.9723, 0.229], ["O", 0.9996, 0.4449, 0.6652], ["Ti", 0.7534, 0.446, 0.7073], ["N", 0.2878, 0.6924, 0.5134], ["O", 0.8101, 0.725, 0.1546], ["O", 0.8611, 0.5533, 0.032], ["O", 0.1835, 0.5694, 0.3592], ["O", 0.1644, 0.647, 0.1529], ["Si", 0.4448, 0.2437, 0.3545], ["Ti", 0.2085, 0.9777, 0.3886], ["N", 0.1303, 0.4637, 0.8489], ["O", 0.5173, 0.3542, 0.3765], ["Si", 0.4906, 0.4813, 0.4217], ["Ti", 0.0189, 0.7553, 0.8597], ["N", 0.2934, 0.0642, 0.0626], ["Si", 0.1545, 0.3314, 0.1312], ["Si", 0.1144, 0.5661, 0.2371], ["Ti", 0.9531, 0.2212, 0.9624], ["O", 0.4217, 0.0357, 0.8748], ["O", 0.8118, 0.5456, 0.3461], ["O", 0.6337, 0.3773, 0.7665], ["N", 0.0649, 0.668, 0.5328], ["Si", 0.5229, 0.3047, 0.798], ["O", 0.67, 0.6087, 0.7141], ["O", 0.0256, 0.1033, 0.0417], ["Ti", 0.7467, 0.5646, 0.4708], ["Si", 0.2991, 0.0661, 0.9191], ["O", 0.971, 0.6778, 0.741], ["O", 0.5988, 0.541, 0.4662], ["O", 0.0609, 0.3217, 0.0299], ["O", 0.333, 0.7943, 0.2776], ["Si", 0.4111, 0.1081, 0.1456], ["Si", 0.0593, 0.1154, 0.5276], ["O", 0.6137, 0.8006, 0.7847], ["Si", 0.0651, 0.3687, 0.5746], ["Ti", 0.5506, 0.0788, 0.9325], ["N", 0.439, 0.9901, 0.2209], ["N", 0.0179, 0.2818, 0.8291], ["N", 0.4189, 0.5699, 0.3364], ["O", 0.3144, 0.5579, 0.9544], ["O", 0.9606, 0.0546, 0.4624], ["O", 0.3101, 0.8048, 0.0509], ["Ti", 0.9392, 0.1936, 0.7095], ["O", 0.6524, 0.7933, 0.5724], ["Ti", 0.3672, 0.6096, 0.6171], ["Si", 0.8038, 0.4603, 0.9514], ["N", 0.8658, 0.4781, 0.8255], ["O", 0.8475, 0.6448, 0.5547], ["O", 0.1845, 0.8128, 0.6657], ["O", 0.8632, 0.1382, 0.8679], ["O", 0.1601, 0.1138, 0.4472], ["Si", 0.4691, 0.999, 0.3599], ["N", 0.4948, 0.1578, 0.0501], ["Si", 0.9022, 0.9286, 0.7167], ["Si", 0.6737, 0.8447, 0.451], ["O", 0.2859, 0.5733, 0.7334], ["Si", 0.9495, 0.7048, 0.6095], ["N", 0.4002, 0.2329, 0.2198], ["Si", 0.2207, 0.5661, 0.8467], ["O", 0.2262, 0.9718, 0.8627], ["O", 0.5123, 0.1231, 0.385], ["N", 0.605, 0.1865, 0.8433], ["O", 0.8815, 0.0571, 0.6783], ["Ti", 0.6336, 0.635, 0.871], ["O", 0.1956, 0.3595, 0.6046], ["O", 0.114, 0.4399, 0.2007], ["Ti", 0.1742, 0.3163, 0.915], ["O", 0.4133, 0.4746, 0.5381], ["O", 0.7392, 0.7402, 0.9436], ["O", 0.8132, 0.2851, 0.7148], ["N", 0.6659, 0.5092, 0.9493], ["Ti", 0.345, 0.3333, 0.5801], ["O", 0.7128, 0.7322, 0.3811], ["N", 0.8173, 0.3187, 0.9726], ["Si", 0.7056, 0.8577, 0.8658], ["O", 0.7678, 0.9316, 0.4558], ["O", 0.9458, 0.7464, 0.9883], ["Si", 0.1656, 0.7697, 0.5388], ["O", 0.4723, 0.4504, 0.1118], ["O", 0.0014, 0.6025, 0.3054], ["N", 0.9273, 0.8474, 0.6031], ["Ti", 0.313, 0.6685, 0.3581], ["O", 0.4783, 0.6988, 0.6498], ["O", 0.7751, 0.444, 0.5669], ["Ti", 0.9208, 0.9121, 0.4598], ["O", 0.4964, 0.6411, 0.8979]]}, "run_times": ["r²SCAN and HSE06 on the channel's crystal in our DFT code (8 atoms): 8 s on 16 vCPUs (Intel Xeon).", "melt, quench and vibrations of the glass with PET-MAD, 6 runs (115 atoms): 1,496 to 3,101 s each on 4 vCPUs (AMD EPYC).", "r²SCAN relaxation of the glass in our DFT code, 6 runs (115 atoms): 349 to 1,073 s each on 16 vCPUs (Intel Xeon).", "levels of the glass in our DFT code, once with HSE06 and twice with dielectric-dependent PBE0, 6 runs (115 atoms): 582 to 804 s each on 16 vCPUs (Intel Xeon).", "melt and quench of the insulator on the channel with PET-MAD, 10 runs (288 atoms): 1,147 to 1,792 s each on 16 vCPUs (AMD EPYC).", "r²SCAN relaxation of the stack in our DFT code, 10 runs (384 atoms): 195 to 836 s each on 16 vCPUs (Intel Xeon)."]}